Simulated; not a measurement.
{"formula": "FeSnOS", "space_group": "P4/nmm", "property": "infrared spectrum", "method": {"name": "r²SCAN+U (U = 2.5 eV on Fe), from the harmonic vibrations at Γ and the Born charges, with those charges from Berry phases, and with the electronic permittivity in PBEsol+U (U = 3.5 eV on Fe)", "program": "dft", "known_error": "In our tests of r²SCAN on 200 measured infrared and Raman lines of 41 crystals, half of the frequencies were within 1.6% and nine in ten within 7%, soft ones worst, but no intensity was compared with a measurement; none of those tests was on a magnet or was in r²SCAN+U."}, "notes": ["By symmetry, the optical modes are 3A1g + B1g + 4Eg, seen in Raman spectra alone; and 3A2u + 3Eu, seen in infrared spectra alone.", "Only a few kinds of bond are examined in naming a mode's motion, so it may also stretch others.", "The magnetic order has less symmetry than the atoms, and the modes are averaged over its domains, so any splitting that it causes is left out.", "The lines are at their harmonic, transverse frequencies, and a negative one is imaginary. Stability away from Γ wasn't calculated. Intensities are areas, averaged over directions and for a mole of the formula as it's written. A relative one has the largest as 100, and is null where symmetry forbids the line. Brackets give the direction of the field that is absorbed. Only the main shares of the kinetic energy are given.", "HSE06, or a U, can also open a gap in a crystal that is really a metal, and an insulator's response then doesn't apply to it.", "The remaining notes are on the crystal's structure and ground state.", "Without a U, r²SCAN can turn an insulating sulfide or selenide with moments into a metal, as r²SCAN did GaV₄S₈ in our tests, though most such metals had no gap in HSE06 either.", "r²SCAN can give a metal moments that are too large, or that the real one lacks, and can choose the wrong order."], "caution": "Some of these results are doubtful; see the notes after them.", "values": {"infrared_active_lines": 6, "strongest_line_cm-1": null, "as_calculated_for_the_unstable_structure": {"strongest_line_cm-1": null, "its_intensity_km_per_mol": null, "total_intensity_km_per_mol": 3656, "highest_polar_longitudinal_frequency_cm-1": 460, "lines": [{"frequency_cm-1": -66, "symmetry": "Eu (⊥ c)", "relative_intensity": 100, "raman_active": false, "kinetic_energy": "S 75%, Sn 25%"}, {"frequency_cm-1": 22, "symmetry": "Eg", "relative_intensity": null, "raman_active": true, "kinetic_energy": "Sn 100%"}, {"frequency_cm-1": 28, "symmetry": "Eu (⊥ c)", "relative_intensity": 0, "raman_active": false, "kinetic_energy": "Fe 53%, Sn 22%"}, {"frequency_cm-1": 61, "symmetry": "A1g", "relative_intensity": null, "raman_active": true, "kinetic_energy": "Fe 95%"}, {"frequency_cm-1": 69, "symmetry": "A2u (∥ c)", "relative_intensity": 0, "raman_active": false, "kinetic_energy": "Fe 55%, Sn 25%"}, {"frequency_cm-1": 103, "symmetry": "A1g", "relative_intensity": null, "raman_active": true, "kinetic_energy": "Sn 82%"}, {"frequency_cm-1": 150, "symmetry": "B1g", "relative_intensity": null, "raman_active": true, "kinetic_energy": "O 100%"}, {"frequency_cm-1": 158, "symmetry": "Eg", "relative_intensity": null, "raman_active": true, "kinetic_energy": "S 100%"}, {"frequency_cm-1": 227, "symmetry": "A1g", "relative_intensity": null, "raman_active": true, "kinetic_energy": "S 86%"}, {"frequency_cm-1": 229, "symmetry": "A2u (∥ c)", "relative_intensity": 15, "raman_active": false, "kinetic_energy": "S 43%, O 35%"}, {"frequency_cm-1": 240, "symmetry": "Eg", "relative_intensity": null, "raman_active": true, "kinetic_energy": "Fe 93%"}, {"frequency_cm-1": 287, "symmetry": "A2u (∥ c)", "relative_intensity": 0, "raman_active": false, "kinetic_energy": "O 45%, S 34%"}, {"frequency_cm-1": 420, "symmetry": "Eu (⊥ c)", "relative_intensity": 64, "raman_active": false, "kinetic_energy": "O 79%, Fe 21%", "motion": "stretches Fe–O"}, {"frequency_cm-1": 536, "symmetry": "Eg", "relative_intensity": null, "raman_active": true, "kinetic_energy": "O 93%", "motion": "stretches Fe–O"}]}}, "structure": {"origin_choice": 2, "cell": {"a": 4.033, "c": 8.596}, "sites": [["Fe", "2c", 0.25, 0.25, 0.018], ["Sn", "2c", 0.25, 0.25, 0.6667], ["O", "2a", 0.75, 0.25, 0], ["S", "2c", 0.25, 0.25, 0.3537]], "relaxed_in": "r²SCAN", "starting_structure": "a calculated one from the Open Quantum Materials Database"}, "ground_state": {"method": "r²SCAN", "program": "dft", "energy_above_hull_meV_per_atom": 189, "magnetic_order": "antiferromagnetic", "kind_of_order_is_decided_in_this_method": false}, "notes_on_the_results": {"notes": ["In r²SCAN the gap is under 0.3 eV, so the crystal was relaxed again in r²SCAN+U, with a U of 2.5 eV on Fe. These results are for that crystal, and the structure that is given is the one from which it began. The new cell is 8.0% larger, and its gap on the k-mesh is 0.89 eV. HSE06 gave no electronic permittivity. The response to a field didn't converge with the k-points of our usual mesh, and no finer one was run. So PBEsol stood in for HSE06, with a U of 3.5 eV on Fe. In our tests PBEsol+U's value was 8 to 34% above HSE06's in seven magnets, and 81% in one with a narrow gap, so it doesn't compare well with another crystal's in HSE06.", "The mode at 66i cm⁻¹ would give the strongest line if its frequency were real. No line or strength counts as a value, since the structure is unstable.", "The Born charges, as means over directions and each element's atoms, are 2.33 for Fe, 4.16 for Sn, −2.42 for O and −4.07 for S. A line's dipole needn't follow from the mean Born charges, since their principal values run from 1.25 to 2.87 for Fe, from 2.18 to 5.15 for Sn, from −2.94 to −1.40 for O and from −5.08 to −2.03 for S.", "An imaginary frequency means that in r²SCAN+U the crystal would distort along that vibration. Moving the atoms along the vibration at 66i cm⁻¹ would lower the space group to Aem2 or Pmn2_1, or further, depending on how its components are combined.", "In r²SCAN+U the crystal relaxed again to a c axis 7% longer than the given structure's. So the given structure's own values may differ.", "The crystal has no gap in r²SCAN, and a separate run found one of 0.72 eV in HSE06. That gap is without spin–orbit coupling, which could narrow or close it.", "The remaining notes are on the crystal's structure and ground state.", "The magnetic order is undecided, since the states that were compared may fill their orbitals differently.", "In its magnetic order, a distortion shifts atoms by up to 0.01 Å, which is averaged out in the structure that is given."]}, "run_times": {"this_property": ["r²SCAN+U single point, 2 runs (32 atoms, 16 k-points, spin-polarised): 99 s to 1.7 min each on 4 vCPUs (Intel Xeon).", "r²SCAN+U search for the lowest filling of the orbitals (32 atoms, 4 k-points, spin-polarised, light settings): 13 min on 4 vCPUs (Intel Xeon).", "r²SCAN+U relaxation, 3 runs (32 atoms, spin-polarised): from 53 s (36 k-points, 3 steps) to 66 s (36 k-points, 7 steps) on 16 vCPUs (Intel Xeon), summing to 2.9 min.", "r²SCAN+U single point with band energies, 3 runs (32 atoms, 72 k-points, spin-polarised): from 43 s (bands at 8 k-points) to 1.7 min (bands at 69 k-points) on 16 vCPUs (Intel Xeon), summing to 3.3 min.", "r²SCAN+U finite-difference Γ-point phonons with their ground state (32 atoms, 54 k-points, spin-polarised): 41 min on 16 vCPUs (Intel Xeon).", "r²SCAN+U single point with Berry-phase polarisation, 17 runs (32 atoms, 112 k-points, spin-polarised): 42 s to 7.4 min each on 16 vCPUs, summing to 71 min.", "HSE06 single point (32 atoms, 16 k-points, spin-polarised): 17 min on 16 vCPUs (Intel Xeon).", "HSE06 DFPT permittivity and Born charges with their ground state, with its SCF unconverged (32 atoms, 16 k-points, spin-polarised): 5.7 min on 32 vCPUs (Intel Xeon).", "HSE06 DFPT permittivity and Born charges with their ground state (32 atoms, 16 k-points, spin-polarised): 2.5 h on 32 vCPUs (Intel Xeon).", "PBEsol+U single point, 2 runs (32 atoms, 16 k-points, spin-polarised): 39 to 57 s each on 4 vCPUs (Intel Xeon).", "PBEsol+U single point (32 atoms, 72 k-points, spin-polarised): 25 s on 16 vCPUs (Intel Xeon).", "PBEsol+U search for the lowest filling of the orbitals (32 atoms, 4 k-points, spin-polarised, light settings): 4.7 min on 4 vCPUs (Intel Xeon).", "PBEsol+U single point with band energies, 3 runs (32 atoms, 72 k-points, spin-polarised): from 47 s (bands at 17 k-points) to 71 s (bands at 70 k-points) on 16 vCPUs (Intel Xeon), summing to 3.0 min.", "PBEsol+U DFPT permittivity and Born charges with their ground state (32 atoms, 54 k-points, 432-point k-mesh for the field's response in a reduced basis, spin-polarised): 18 min on 32 vCPUs (Intel Xeon).", "Together these used 133 vCPU-hours."]}}